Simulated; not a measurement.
{"formula": "Mg2GeO4", "space_group": "Imma", "property": "point defect", "of": {"defect": "O vacancy", "site": ["O", "8i", 0.2221, 0.25, 0.0007]}, "method": {"name": "HSE06 supercell at one k-point, with the atoms held where r²SCAN left them after a search in PBEsol, and corrected for its size", "program": "VASP 6.6.1, with our DFT code for the band gap and the permittivities, and pydefect 0.10.1 for the correction", "known_error": "Seven anion vacancies' levels were 0.5 eV from measured ones on average."}, "notes": ["The remaining notes are on the crystal's structure and ground state.", "The gap in r²SCAN is typically 20 to 30% too narrow, by our tests."], "caution": "Some of these results are doubtful; see the notes after them.", "structure": {"cell": {"a": 5.891, "b": 5.871, "c": 8.355}, "sites": [["Mg", "4c", 0.25, 0.25, 0.25], ["Mg", "4e", 0, 0.25, 0.6396], ["Ge", "4a", 0, 0, 0], ["O", "8h", 0, 0.0141, 0.2208], ["O", "8i", 0.2221, 0.25, 0.0007]], "relaxed_in": "r²SCAN", "starting_structure": "a guess, made by putting other elements into another crystal's structure, and relaxing or resizing it with learned potentials"}, "values": {"host_band_gap_eV": 4.93, "stable_charges": [2, 0], "further_charges_may_be_stable": true, "transition_levels": [{"charges": "+2/0", "above_valence_band_eV": 3.23, "below_conduction_band_eV": 1.7}]}, "ground_state": {"method": "r²SCAN", "program": "our DFT code", "energy_above_hull_meV_per_atom": 52, "magnetic_order": "none"}, "notes_on_the_results": {"notes": ["Charges from +2 to −2 were calculated, in a supercell of 84 atoms whose images lie 10.2 Å apart. There, at one mean-value k-point, away from Γ, VASP relaxed 13 defect structures with PBEsol, and then, with r²SCAN, the best at each charge that the defect held. A relaxation stops, often at its first step in the second functional, once it is predicted to gain under 4 meV more in the first or 8 meV in the second, and that gain is counted. One that runs out of steps may have up to 50 meV left. The size correction (after Kumagai and Oba) uses a static permittivity of 7.1 to 12.8 by axis. Of two sites it is on the one that is lowest at a charge of +2, by 0.09 eV in PBEsol. Its other charges were started only there, and on another site its levels may differ.", "VASP then ran HSE06 on five of the defect's structures and on the perfect cell, with the atoms held. Those are the states that were stable in r²SCAN or might become so, and the hybrid hasn't tested any other charge. The valence-band top is the perfect cell's highest level, moved by r²SCAN's step from its k-point to the true top, and the gap of 4.9 eV is HSE06's by our DFT code.", "As the Fermi level rises through the gap, the defect's charge goes from +2 to 0. (+2/0) lies 3.23 eV above the valence-band top and 1.70 eV below the conduction-band bottom. It takes more than one electron at once, but there the charge +1 lies 0.01 eV higher, so near that a negative U isn't shown. No negative state was found to be stable in the gap (though the crossing (0/−1) lies only 0.12 eV inside the conduction band).", "Counting from the valence-band top, the study from r²SCAN's energies, in the same gap, has (+2/+1) at 3.08 eV; (+1/0) at 3.18 eV.", "At a charge of +2, its 2 nearest Ge (at first 1.97 Å away) move about 0.25 Å outwards, and its 2 nearest Mg (at first 2.01 to 2.09 Å away) move by 0.2 to 0.9 Å outwards. At a charge of 0, its 2 nearest Ge (at first 1.97 Å away) move about 0.05 Å inwards, and its 2 nearest Mg (at first 2.01 to 2.09 Å away) move about 0.05 Å outwards.", "HSE06 often makes so wide a gap too narrow, by a few tenths of an eV or, in the widest, by over 2 eV, so levels may lie further from one edge or both than is given, and one just inside the true gap may be missed.", "The remaining notes are on the crystal's structure and ground state.", "The crystal lies 52 meV per atom above another structure of this formula, a measured one (COD 9010486) in space group Fd-3m."]}, "run_times": {"this_property": ["Our DFT code, r²SCAN single point (14 atoms, 72 k-points): 4 s on 4 vCPUs (AMD EPYC).", "Our DFT code, HSE06 single point with band energies (14 atoms, 48 k-points, bands at 2 k-points): 36 s on 16 vCPUs (AMD EPYC).", "Our DFT code, r²SCAN single point with band energies (14 atoms, 5×5×5 k-mesh, bands at 4 k-points): 5 s on 4 vCPUs (AMD EPYC).", "Our DFT code, r²SCAN DFPT Γ-point phonons, permittivity and Born charges with their ground state (14 atoms, 72 k-points, further k-points of its own for the field's response): 20 s on 16 vCPUs (AMD EPYC).", "pydefect, finite-size charge corrections, 18 runs: 2 to 3 s each on 4 vCPUs, summing to 48 s.", "Its runs, timed or not, include those on the perfect crystal, and the semilocal search for the defect's structures."]}}